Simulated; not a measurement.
{"formula": "Ni2RuZnN", "space_group": "P4/mmm", "property": "relaxed structure and formation energy", "method": {"name": "r²SCAN", "program": "dft", "known_error": "On compounds other than oxides and halides in our tests, it missed measured formation enthalpies by 0.06 eV per atom and volumes by 1.6% on average. Its competing phases and elements may have used any of our builds. Put on one zero, their energies agreed within 0.13 meV per atom in nine of ten, but about one magnetic run in fifty ended in another state."}, "notes": ["A learned potential took the relaxation's first steps, and DFT finished it. No distortion of lower symmetry was looked for, except any that an order of spins or orbitals brings, so the crystal may be unstable against one.", "The hull is built from a list of measured and predicted phases of these elements, in the same method. Most of those were relaxed by a learned potential and then loosely by DFT, which in a few left the potential's cell as it was.", "In our tests the cohesive energies of 22 transition metals missed by 0.4 eV per atom on average, and a compound carries its elements' errors in proportion.", "The states at the Fermi level are averaged over about 0.1 eV.", "Our list of phases has no other structure of this formula, so none was compared."], "caution": "Some of these results are doubtful; see the notes after them.", "values": {"formation_energy_eV_per_atom": -0.078, "energy_above_hull_meV_per_atom": 60, "cohesive_energy_eV_per_atom": 4.45, "band_gap_eV": 0.0, "states_at_fermi_level_per_eV_per_atom": 0.49, "unenhanced_sommerfeld_coefficient_mJ_per_K2_per_mol_of_atoms": 1.16, "density_g_per_cm3": 8.89, "volume_Å3_per_atom": 11.13, "magnetic_order": "ferromagnetic", "kind_of_order_is_decided_in_this_method": false, "net_moment_μB_per_formula_unit": 0.27, "dimensions_of_bonding": 3, "is_polar": false, "nearest_neighbours_Å": {"Ni–N": 1.89, "Ru–N": 1.96, "Ru–Zn": 2.67}, "neighbours": {"Ni": "2 N at 1.89 Å (180° apart), 4 Ni at 2.67 Å, 4 Ru at 2.72 Å and 4 Zn at 2.72 Å", "Ru": "2 N at 1.96 Å (180° apart), 4 Zn at 2.67 Å and 8 Ni at 2.72 Å", "Zn": "4 Ru at 2.67 Å and 8 Ni at 2.72 Å [cuboctahedron]", "N": "4 Ni at 1.89 Å and 2 Ru at 1.96 Å [NNi₄Ru₂ octahedron]"}, "shortest_distances_of_other_pairs_Å": {"Ru–Ru": 3.77, "Zn–Zn": 3.77}, "lowest_mixture_of_other_formulas": [{"formula": "Ni3ZnN", "space_group": "Pm-3m", "share_of_atoms": 0.5, "formation_energy_eV_per_atom": -0.171, "structure_is_from": "the Materials Project"}, {"formula": "NiZn", "space_group": "P4/mmm", "share_of_atoms": 0.2, "formation_energy_eV_per_atom": -0.254, "structure_is_from": "the Materials Project"}, {"formula": "Ru", "share_of_atoms": 0.2}, {"formula": "N2", "space_group": "Pa-3", "share_of_atoms": 0.1, "formation_energy_eV_per_atom": -0.016, "structure_is_from": "the Materials Project"}], "energy_above_that_mixture_meV_per_atom": 60}, "structure": {"cell": {"a": 3.772, "c": 3.91}, "sites": [["Ni", "2e", 0, 0.5, 0.5], ["Ru", "1a", 0, 0, 0], ["Zn", "1c", 0.5, 0.5, 0], ["N", "1b", 0, 0, 0.5]], "relaxed_in": "r²SCAN", "before_relaxation": {"source": "a calculated one from the Alexandria database", "space_group": "P4/mmm", "cell": {"a": 3.812, "c": 3.942}, "sites": [["Ni", "2e", 0, 0.5, 0.5], ["Ru", "1a", 0, 0, 0], ["Zn", "1c", 0.5, 0.5, 0], ["N", "1b", 0, 0, 0.5]]}}, "notes_on_the_results": {"notes": ["The formation energy is relative to ferromagnetic fcc Ni, hcp Ru, hcp Zn and N₂ molecules.", "The magnetic order is undecided, since the lowest states are too close to rank with confidence. DFT often gives a metal weak moments that the real one lacks, so this one's may not be real."]}, "run_times": {"relaxation_and_ground_state": ["The learned potential PET-OMat, first guess at the structure, which DFT may not use (5 atoms): 9 s on 4 vCPUs (AMD EPYC).", "r²SCAN single point, 13 runs: from 5 s (5 atoms, 600 k-points, light settings) to 58 s (10 atoms, 384 k-points, spin-polarised, light settings) on 4 vCPUs (Intel Xeon), summing to 3.6 min.", "r²SCAN relaxation (5 atoms, 686 k-points, 5 steps): 12 s on 4 vCPUs (Intel Xeon).", "r²SCAN single point with band energies (5 atoms, 1,458 k-points, bands at 322 k-points, spin-polarised): 12 s on 16 vCPUs (Intel Xeon).", "Together these used 19 vCPU-minutes."]}}